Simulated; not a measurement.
{"formula": "CaTe2F10", "space_group": "C2/c", "property": "refractive index and optical absorption", "method": {"name": "r²SCAN+rVV10 by independent particles, moved to HSE06's gap, without excitons, local fields, phonons or spin–orbit coupling", "program": "dft", "known_error": "In our tests on 54 crystals with direct gaps over 1.2 eV, it missed the refractive index measured below the gap by 3% on average, while Abbe numbers were about a quarter too high, and absorption near the edge was often only half the measured."}, "notes": ["Local fields would lower the index and the absorption most for light polarised perpendicular to its layers. In our tests on four layered semiconductors, that index less the one within the layers was 0.2 to 0.6 too high, so a large birefringence may be half the real one, and a small one many times too small or of the wrong sign. If p, d or f levels of Te form a band edge, spin–orbit coupling mixes them, which can brighten a weak or forbidden transition, though not one that parity forbids.", "The onsets rest on HSE06's gap, which is too narrow in such halides, and leave out excitons, which lower a real edge and so take back part of that error. In our tests on five, that gap lay from 1.5 eV under the measured edge of absorption to 0.3 above it.", "Coordinates of k are in the reciprocal axes of the conventional cell.", "The remaining notes are on the crystal's structure and ground state.", "The gap of a halide in r²SCAN+rVV10 is typically 25 to 35% too narrow, by our tests."], "caution": "Some of these results are doubtful; see the notes after them.", "structure": {"cell": {"a": 17.512, "b": 4.27, "c": 10.121, "beta": 111.01}, "sites": [["Ca", "4e", 0, 0.1287, 0.25], ["Te", "8f", 0.1538, 0.5014, 0.0489], ["F", "8f", 0.0612, 0.2271, 0.511], ["F", "8f", 0.0658, 0.3386, 0.8613], ["F", "8f", 0.0939, 0.3027, 0.1592], ["F", "8f", 0.1733, 0.167, 0.429], ["F", "8f", 0.1978, 0.218, 0.706]], "relaxed_in": "r²SCAN+rVV10", "starting_structure": "a guess, made by putting other elements into another crystal's structure, and relaxing or resizing it with learned potentials"}, "values": {"refractive_index_at_long_wavelengths": 1.63, "electronic_permittivity": 2.66, "refractive_index_at_589_nm": 1.65, "refractive_index_at_589_nm_by_polarisation": {"along a": 1.63, "along b": 1.63, "perpendicular to the ab plane": 1.69}, "birefringence_at_long_wavelengths": 0.057, "birefringence_at_589_nm": 0.061, "abbe_number": 49, "onset_of_direct_absorption_at_1_per_μm_eV": 6.94, "onset_above_band_gap_eV": 0.17, "onset_of_direct_absorption_at_10_per_μm_eV": 7.03, "direct_absorption_at_589_nm_per_μm": 0, "efficiency_of_an_ideal_solar_cell_0.5_μm_thick_by_direct_absorption_percent": 0.0}, "ground_state": {"method": "r²SCAN+rVV10", "program": "dft", "energy_above_hull_meV_per_atom": 9, "magnetic_order": "none"}, "notes_on_the_results": {"notes": ["Every transition is moved up by 1.00 eV, which makes the least direct gap 6.93 eV, as in HSE06. The band gap in HSE06 is 6.78 eV, and without phonons nothing is absorbed between the two.", "The transition across r²SCAN+rVV10's least direct gap, at a point near k = (1, 0.35, 0), is weak: its Kane energy 2|p|²/m is 0.24 eV, as a mean over polarisations. The first transition at that point whose mean Kane energy is 1 eV or more lies 0.16 eV higher. But absorption is strong just above that gap, so the transition across the least direct gap doesn't describe the edge.", "The polarisations' onsets lie close together: their spread, from where one reaches 1 per μm to where all do, is 0.03 eV.", "Up to 14 eV, the mean ε₂, smoothed by 0.1 eV, has 5 peaks, of which the lowest in energy and the most prominent are 3.3 at 7.6 eV, 3.5 at 8.6 eV, 2.5 at 10.2 eV and 2.3 at 11.7 eV.", "Spin–orbit coupling, which is left out, narrows the least direct gap by 0.10 eV, and may move the onsets by as much."]}, "run_times": {"this_property": ["HSE06 single point with band energies (26 atoms, 20 k-points, bands at 7 k-points): 27 s on 16 vCPUs (AMD EPYC).", "r²SCAN+rVV10 single point with independent-particle optics (26 atoms, 60 k-points, 204 bands, k·p interpolation between the k-points): 40 s on 16 vCPUs (Intel Xeon).", "r²SCAN+rVV10 single point with independent-particle optics (26 atoms, 60 k-points, 1 k-point for the optics, 63 empty bands): 20 s on 16 vCPUs (AMD EPYC).", "Together these used 23 vCPU-minutes."]}}